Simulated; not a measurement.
{"formula": "Y2O3", "space_group": "P-3m1", "property": "refractive index and optical absorption", "method": {"name": "r²SCAN by independent particles, moved to HSE06's gap, without excitons, local fields, phonons or spin–orbit coupling", "program": "dft", "known_error": "In our tests on 54 crystals with direct gaps over 1.2 eV, it missed the refractive index measured below the gap by 3% on average, while Abbe numbers were about a quarter too high, and absorption near the edge was often only half the measured."}, "notes": ["The remaining notes are on the crystal's structure and ground state.", "The gap in r²SCAN is typically 20 to 30% too narrow, by our tests."], "caution": "The crystal's structure or ground state is in some doubt; see the notes after the results.", "structure": {"cell": {"a": 3.655, "c": 5.847}, "sites": [["Y", "2d", "1/3", "2/3", 0.2492], ["O", "1a", 0, 0, 0], ["O", "2d", "1/3", "2/3", 0.6467]], "relaxed_in": "r²SCAN", "starting_structure": "a calculated one from the Open Quantum Materials Database"}, "values": {"refractive_index_at_long_wavelengths": 1.98, "electronic_permittivity": 3.91, "refractive_index_at_589_nm": 2.01, "refractive_index_at_589_nm_by_polarisation": {"across c": 2.03, "along c": 1.98}, "birefringence_at_long_wavelengths": 0.046, "birefringence_at_589_nm": 0.047, "abbe_number": 43, "onset_of_direct_absorption_at_1_per_μm_eV": 6.06, "onset_above_band_gap_eV": 0.32, "onset_of_direct_absorption_at_10_per_μm_eV": 6.23, "direct_absorption_at_589_nm_per_μm": 0, "efficiency_of_an_ideal_solar_cell_0.5_μm_thick_by_direct_absorption_percent": 0.0}, "measured": ["Measured on Y2O3 (Ia-3): electronic permittivity 3.72 (square of refractive index).", "Measured on Y2O3 (Ia-3): refractive index 1.89 (polycrystal, at 1060 nm).", "Measured on Y2O3 (Ia-3): refractive index 1.9 (infrared).", "Measured on Y2O3 (Ia-3): refractive index 1.92 (average index).", "Measured on Y2O3 (Ia-3): refractive index 1.92 (at 589 nm).", "Measured on Y2O3 (cubic C-type (bixbyite), Ia-3): refractive index 1.89 (at 1050 nm).", "Measured on Y2O3 (cubic, Ia-3): refractive index 1.93 (at 589 nm)."], "ground_state": {"method": "r²SCAN", "program": "dft", "energy_above_hull_meV_per_atom": 55, "magnetic_order": "none"}, "notes_on_the_results": {"notes": ["Every transition is moved up by 0.83 eV, which makes the least direct gap 6.03 eV, as in HSE06. The band gap in HSE06 is 5.75 eV, and without phonons nothing is absorbed between the two.", "The transition across r²SCAN's least direct gap, at Γ, is allowed: its Kane energy 2|p|²/m is 2.8 eV, as a mean over polarisations (0.00 across c and 8.4 along c).", "Some polarisation reaches 1 per μm at 6.03 eV, and at 6.19 eV all of them do, a spread of 0.16 eV. By axis, it is first reached at 6.19 eV across c and 6.03 eV along c.", "Up to 13 eV, the mean ε₂, smoothed, has peaks of 7.3 at 8.8 eV and 7.6 at 11.0 eV.", "The onsets share the error of HSE06's gap. In our tests on crystals other than halides to which it gave 4 to 6 eV, HSE06 missed 14 measured band gaps by 0.4 eV on average, nearly always too narrow, and 28 edges of absorption by as much, either way.", "The remaining notes are on the crystal's structure and ground state.", "The crystal lies 55 meV per atom above another structure of this formula, a measured one (COD 1513300) in space group Ia-3."]}, "run_times": {"this_property": ["HSE06 single point with band energies (5 atoms, 100 k-points, bands at 2 k-points): 12 s on 16 vCPUs (AMD EPYC).", "r²SCAN single point with independent-particle optics, 2 runs (5 atoms, 288 k-points): 4 s (1 k-point for the optics, 21 empty bands) and 24 s (26 empty bands) on 4 vCPUs (AMD EPYC).", "Together these used 5.1 vCPU-minutes."]}}